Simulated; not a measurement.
{"series": "The ions of Si(NMe2)X3, in the gas", "what_changes": "the ligand X", "about": "These values are gathered from the members' own records, and the series may have further members that aren't given here. A pair of members is compared in the methods that have both. The methods disagree on it if two put it in opposite orders, each by more than any stated margin, and it's otherwise too close to tell if one is within that margin. Signs are counted likewise. A percentage is null where the mean size is within the margin. Agreement between methods doesn't show that they're right.", "quantities": [{"quantity": "the vertical ionisation energy, in eV", "methods_and_checks": ["Single points in PySCF, in a triple-zeta basis with diffuse functions (quadruple zeta for CCSD(T)), on ωB97X-D3(BJ) structures, with a shared spin–orbit shift and, unless the value is vertical, zero-point energy. A member may never have been made. The check that follows covers only the members that are marked as within it. On 58 measured vertical ionisation energies of main-group molecules (all closed-shell, and mostly halides, hydrides and organics), ωB97M-V is off by a mean of 0.14 eV (1.3%), which passes the limit of 3% that was set beforehand, as do its trends."], "members": [{"member": "SiH3(NMe2) (X = H)", "ωB97M-V": 8.55, "PBE0-D3(BJ)": 8.37, "r²SCAN-D4": 8.26, "B2GP-PLYP-D3(BJ)": 8.53, "CCSD(T)": 8.63}, {"member": "SiMe3(NMe2) (X = Me)", "ωB97M-V": 8.06, "PBE0-D3(BJ)": 7.85, "r²SCAN-D4": 7.72, "B2GP-PLYP-D3(BJ)": 8.05, "CCSD(T)": 8.16}, {"member": "SiF3(NMe2) (X = F)", "ωB97M-V": 9.54, "PBE0-D3(BJ)": 9.41, "r²SCAN-D4": 9.25, "B2GP-PLYP-D3(BJ)": 9.57, "CCSD(T)": 9.67}, {"member": "SiCl3(NMe2) (X = Cl)", "ωB97M-V": 9.19, "PBE0-D3(BJ)": 9.01, "r²SCAN-D4": 8.86, "B2GP-PLYP-D3(BJ)": 9.2, "CCSD(T)": 9.3}, {"member": "Si(NMe2)(OMe)3 (X = OMe, methoxo)", "ωB97M-V": 8.43, "PBE0-D3(BJ)": 8.22, "r²SCAN-D4": 8.04, "B2GP-PLYP-D3(BJ)": 8.41}], "agreement": {"margin": 0.05, "all methods": {"on_each_member's_sign": {"agree": 5, "disagree": 0}, "on_each_pair's_order": {"agree": 10, "disagree": 0}}, "PBE0-D3(BJ) against ωB97M-V": {"on_each_member's_sign": {"agree": 5, "disagree": 0}, "on_each_pair's_order": {"agree": 10, "disagree": 0}, "mean_difference": -0.182, "mean_absolute_difference_as_percent_of_the_mean_size": 2.1, "mean_absolute_difference_in_changes_between_members_as_percent_of_their_mean_size": 5.1}, "r²SCAN-D4 against ωB97M-V": {"on_each_member's_sign": {"agree": 5, "disagree": 0}, "on_each_pair's_order": {"agree": 10, "disagree": 0}, "mean_difference": -0.328, "mean_absolute_difference_as_percent_of_the_mean_size": 3.7, "mean_absolute_difference_in_changes_between_members_as_percent_of_their_mean_size": 6.7}, "B2GP-PLYP-D3(BJ) against ωB97M-V": {"on_each_member's_sign": {"agree": 5, "disagree": 0}, "on_each_pair's_order": {"agree": 10, "disagree": 0}, "mean_difference": -0.002, "mean_absolute_difference_as_percent_of_the_mean_size": 0.2, "mean_absolute_difference_in_changes_between_members_as_percent_of_their_mean_size": 3.5}, "CCSD(T) against ωB97M-V": {"on_each_member's_sign": {"agree": 4, "disagree": 0}, "on_each_pair's_order": {"agree": 6, "disagree": 0}, "mean_difference": 0.105, "mean_absolute_difference_as_percent_of_the_mean_size": 1.2, "mean_absolute_difference_in_changes_between_members_as_percent_of_their_mean_size": 3.1}}}, {"quantity": "the adiabatic ionisation energy, in eV", "methods_and_checks": ["Single points in PySCF, in a triple-zeta basis with diffuse functions (quadruple zeta for CCSD(T)), on ωB97X-D3(BJ) structures, with a shared spin–orbit shift and, unless the value is vertical, zero-point energy. A member may never have been made. Each ion has the lowest form that any start reached. Other isomers weren't searched for, and may lie lower. The check that follows covers only the members that are marked as within it. On 34 measured adiabatic ionisation energies of main-group molecules (mostly small hydrides, halides and alkyls, and none of Ga, In, Sn or Zn), ωB97M-V is off by a mean of 0.16 eV (1.6%), which passes the limit of 3% that was set beforehand, as do its trends."], "members": [{"member": "SiH3(NMe2) (X = H)", "ωB97M-V": 8.07, "PBE0-D3(BJ)": 7.92, "r²SCAN-D4": 7.83, "B2GP-PLYP-D3(BJ)": 8.04, "CCSD(T)": 8.15}, {"member": "SiMe3(NMe2) (X = Me)", "ωB97M-V": 7.52, "PBE0-D3(BJ)": 7.34, "r²SCAN-D4": 7.24, "B2GP-PLYP-D3(BJ)": 7.51, "CCSD(T)": 7.63}, {"member": "SiF3(NMe2) (X = F)", "ωB97M-V": 8.94, "PBE0-D3(BJ)": 8.8, "r²SCAN-D4": 8.66, "B2GP-PLYP-D3(BJ)": 8.94, "CCSD(T)": 9.02}, {"member": "SiCl3(NMe2) (X = Cl)", "ωB97M-V": 8.56, "PBE0-D3(BJ)": 8.41, "r²SCAN-D4": 8.28, "B2GP-PLYP-D3(BJ)": 8.56, "CCSD(T)": 8.65}, {"member": "Si(NMe2)(OMe)3 (X = OMe, methoxo)", "ωB97M-V": 7.69, "PBE0-D3(BJ)": 7.53, "r²SCAN-D4": 7.4, "B2GP-PLYP-D3(BJ)": 7.64}], "agreement": {"margin": 0.05, "all methods": {"on_each_member's_sign": {"agree": 5, "disagree": 0}, "on_each_pair's_order": {"agree": 10, "disagree": 0}}, "PBE0-D3(BJ) against ωB97M-V": {"on_each_member's_sign": {"agree": 5, "disagree": 0}, "on_each_pair's_order": {"agree": 10, "disagree": 0}, "mean_difference": -0.156, "mean_absolute_difference_as_percent_of_the_mean_size": 1.9, "mean_absolute_difference_in_changes_between_members_as_percent_of_their_mean_size": 2.4}, "r²SCAN-D4 against ωB97M-V": {"on_each_member's_sign": {"agree": 5, "disagree": 0}, "on_each_pair's_order": {"agree": 10, "disagree": 0}, "mean_difference": -0.274, "mean_absolute_difference_as_percent_of_the_mean_size": 3.4, "mean_absolute_difference_in_changes_between_members_as_percent_of_their_mean_size": 2.7}, "B2GP-PLYP-D3(BJ) against ωB97M-V": {"on_each_member's_sign": {"agree": 5, "disagree": 0}, "on_each_pair's_order": {"agree": 10, "disagree": 0}, "mean_difference": -0.018, "mean_absolute_difference_as_percent_of_the_mean_size": 0.2, "mean_absolute_difference_in_changes_between_members_as_percent_of_their_mean_size": 3.5}, "CCSD(T) against ωB97M-V": {"on_each_member's_sign": {"agree": 4, "disagree": 0}, "on_each_pair's_order": {"agree": 6, "disagree": 0}, "mean_difference": 0.09, "mean_absolute_difference_as_percent_of_the_mean_size": 1.1, "mean_absolute_difference_in_changes_between_members_as_percent_of_their_mean_size": 2.1}}}, {"quantity": "the peak of the total cross section for ionisation by electrons, in Å²", "methods_and_checks": ["The binary-encounter-Bethe (BEB) model, on PySCF's Hartree–Fock orbitals with its threshold moved to DFT's ionisation energy, or on G₀W₀'s levels from ωB97X-D3(BJ). Both have core potentials beyond Ne. On 13 measured peak cross sections of main-group molecules (etchants, CO2 and halides of Si, Ga, Ge and Sn), BEB on Hartree–Fock's levels is off by a mean of 1.54 Å² (20.6%), and it misses the limits that were set beforehand (20% in values, 50% in their differences, and 85% of those with the right sign). On those 13, BEB on G₀W₀'s levels is off by 22.7%, and misses the limits too. On 7 more (alcohols, oxides of nitrogen and C2H2), which are too few to judge, the two are off by 12.5% and 20.6%, or 16.1% and 19.5% with a rough value for SiMe4."], "members": [{"member": "SiH3(NMe2) (X = H)", "BEB on Hartree–Fock's levels": 11.9, "BEB on G₀W₀'s levels": 12.9}, {"member": "SiMe3(NMe2) (X = Me)", "BEB on Hartree–Fock's levels": 19.7, "BEB on G₀W₀'s levels": 21.8}, {"member": "SiF3(NMe2) (X = F)", "BEB on Hartree–Fock's levels": 11.8, "BEB on G₀W₀'s levels": 13.3}, {"member": "SiCl3(NMe2) (X = Cl)", "BEB on Hartree–Fock's levels": 18.7, "BEB on G₀W₀'s levels": 20.9}, {"member": "Si(NMe2)(OMe)3 (X = OMe, methoxo)", "BEB on Hartree–Fock's levels": 22.5, "BEB on G₀W₀'s levels": 25.5}], "agreement": {"BEB on G₀W₀'s levels against BEB on Hartree–Fock's levels": {"on_each_member's_sign": {"agree": 5, "disagree": 0}, "on_each_pair's_order": {"agree": 9, "disagree": 1}, "mean_difference": 1.96, "mean_absolute_difference_as_percent_of_the_mean_size": 11.6, "mean_absolute_difference_in_changes_between_members_as_percent_of_their_mean_size": 16.1}}}, {"quantity": "the mean static electronic polarisability, in Å³", "methods_and_checks": ["ωB97M-V without its VV10 term, in PySCF, with all electrons in x2c-TZVPPall and diffuse functions. The polarisability is the electronic part alone, from the dipole in small static fields. The check that follows covers only the members that are marked as within it. On 16 measured polarisabilities (of hydrides, halides, three metallocenes and OsO4), ωB97M-V is off by a mean of 0.31 Å³ (3.6%), which passes the limit of 6% that was set beforehand, as do its trends."], "members": [{"member": "SiH3(NMe2) (X = H)", "ωB97M-V": 9.46}, {"member": "SiMe3(NMe2) (X = Me)", "ωB97M-V": 14.6}, {"member": "SiF3(NMe2) (X = F)", "ωB97M-V": 8.3}, {"member": "SiCl3(NMe2) (X = Cl)", "ωB97M-V": 14.5}, {"member": "Si(NMe2)(OMe)3 (X = OMe, methoxo)", "ωB97M-V": 15.7}]}]}